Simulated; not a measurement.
{"formula": "Pb3SnBr6Cl2", "space_group": "C2/m", "property": "orbital make-up of the electronic states", "method": {"name": "r²SCAN+rVV10, with Löwdin's projections of the states", "program": "our DFT code", "known_error": "In our tests on 61 crystals, our DFT code and VASP agreed within 0.05 eV on a centre and 1 point on a share nine times in ten, but another choice of orbitals often changes a share by 10 to 60% of itself, and typically moves a centre by 0.1 eV, or by 0.3 for an early metal's d and 0.7 for a metal's p."}, "notes": ["Our DFT code projects the states on free atoms' orbitals, made orthogonal by Löwdin's method, and our own script averages over energy, so counts and shares are approximate.", "A shell's centre is the mean energy of the middle 80% of its filled states, over all its element's atoms, and its marks are the means around their 10% and 90% points. Its count includes its share of the bonds, so a formally empty shell has one too.", "Energies are from the valence-band top, and states are counted down to −17 eV. A shell may have gaps between its marks, so its centre is a mean and needn't be a level. Weight in a distant band can pull a mark far out, and the centre too.", "The shares of the highest filled and the lowest empty state are means over any states that are degenerate with them. Those within 0.3 eV can differ, since a flatter band nearby can outweigh that state.", "The rest of the states lies in shells that aren't named, such as most elements' outer s, or in no orbital, as between the atoms.", "These states are calculated without spin–orbit coupling, which would split Br 4p, Pb 6p and Sn 5p.", "The remaining notes are on the crystal's structure and ground state.", "Without spin–orbit coupling, the gap in r²SCAN+rVV10 of a halide of Tl or Pb is typically about 10% too narrow.", "With spin–orbit coupling a gap in r²SCAN+rVV10 is usually too narrow, so it needn't be nearer the real one than the gap without."], "structure": {"cell": {"a": 14.721, "b": 8.697, "c": 6.464, "beta": 93.2}, "sites": [["Pb", "2a", 0, 0, 0], ["Pb", "4f", 0.25, 0.25, 0.5], ["Sn", "2d", 0, 0.5, 0.5], ["Br", "4i", 0.3403, 0, 0.7642], ["Br", "8j", 0.0867, 0.2545, 0.7622], ["Cl", "4i", 0.168, 0, 0.2567]], "relaxed_in": "r²SCAN+rVV10", "starting_structure": "a calculated one from the Alexandria database"}, "values": {"filled_shells": {"Pb 6s": {"electrons_per_atom": 2.0, "centre_eV": -6.98, "lower_mark_eV": -8.5, "upper_mark_eV": -1.2}, "Pb 6p": {"electrons_per_atom": 1.3, "centre_eV": null, "lower_mark_eV": null, "upper_mark_eV": -2.3}, "Sn 5s": {"electrons_per_atom": 2.0, "centre_eV": -4.93, "lower_mark_eV": -7.2, "upper_mark_eV": -0.3}, "Sn 5p": {"electrons_per_atom": 1.4, "centre_eV": null, "lower_mark_eV": null, "upper_mark_eV": -2.4}, "Br 4p": {"electrons_per_atom": 5.4, "centre_eV": -2.27, "lower_mark_eV": -4.0, "upper_mark_eV": -1.0}, "Cl 3p": {"electrons_per_atom": 5.5, "centre_eV": -2.69, "lower_mark_eV": -4.2, "upper_mark_eV": -1.6}}, "shares_within_0.3_eV_of_the_valence_band_top_percent": {"Br 4p": 66, "Sn 5s": 27, "Pb 6s": 2, "Cl 3p": 2, "Pb 6p": 2, "the rest": 1}, "shares_within_0.3_eV_of_the_conduction_band_bottom_percent": {"Pb 6p": 57, "Sn 5p": 25, "Br 4p": 4, "Cl 3p": 1, "the rest": 12}, "shares_of_the_highest_filled_state_percent": {"Br 4p": 66, "Sn 5s": 27, "Pb 6s": 4, "Cl 3p": 2, "Pb 6p": 1, "the rest": 1}, "shares_of_the_lowest_empty_state_percent": {"Pb 6p": 55, "Sn 5p": 30, "Br 4p": 2, "the rest": 12}}, "ground_state": {"method": "r²SCAN+rVV10", "program": "our DFT code", "energy_above_hull_meV_per_atom": 72, "magnetic_order": "none"}, "notes_on_the_results": {"notes": ["Part of Pb 6p lies far down, among the s bands, which pull its lower mark down to −14.7 eV, and can pull its centre too, which comes out at −4.62 eV, so neither is given as a value.", "Part of Sn 5p lies far down, among the s bands, which pull its lower mark down to −14.4 eV, and can pull its centre too, which comes out at −4.32 eV, so neither is given as a value."]}, "run_times": {"this_property": ["Our DFT code, r²SCAN+rVV10 single point with density of states (12 atoms, 4×4×4 k-mesh, 576-point k-mesh for the density of states): 38 s on 16 vCPUs (Intel Xeon)."]}}